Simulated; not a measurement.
{"formula": "Ba2GdInSe5", "space_group": "Cmc2_1", "property": "orbital make-up of the electronic states", "method": {"name": "r²SCAN+rVV10, with Löwdin's projections of the states", "program": "our DFT code", "known_error": "In our tests on 61 crystals, our DFT code and VASP agreed within 0.05 eV on a centre and 1 point on a share nine times in ten, but another choice of orbitals often changes a share by 10 to 60% of itself, and typically moves a centre by 0.1 eV, or by 0.3 for an early metal's d and 0.7 for a metal's p."}, "notes": ["Our DFT code projects the states on free atoms' orbitals, made orthogonal by Löwdin's method, and our own script averages over energy, so counts and shares are approximate.", "A shell's centre is the mean energy of the middle 80% of its filled states, over all its element's atoms, and its marks are the means around their 10% and 90% points. Its count includes its share of the bonds, so a formally empty shell has one too.", "r²SCAN puts Gd's filled 4f states about 3 eV too high, and its empty ones too low.", "Energies are from the valence-band top, and states are counted down to −12 eV, or −17 for Ba 5p, Gd 5d, In 5s, In 5p and Se 4p. A shell may have gaps between its marks, so its centre is a mean and needn't be a level. Weight in a distant band can pull a mark far out, and the centre too.", "The shares of the highest filled and the lowest empty state are means over any states that are degenerate with them. Those within 0.3 eV can differ, since a flatter band nearby can outweigh that state.", "The rest of the states lies in shells that aren't named, such as most elements' outer s, or in no orbital, as between the atoms. Most metals' empty p shells aren't projected on, so their neighbours' counts and shares take in part of that weight.", "The empty d shell of Ba is projected on for the shares, and not for the counts.", "The d shells of Ba and Gd are wide enough to take in part of the neighbours' states, so their weight in the filled states can be too high.", "These states are calculated without spin–orbit coupling, which would split Ba 5p, Gd 4f, In 5p and Se 4p.", "The remaining notes are on the crystal's structure and ground state.", "The gap in r²SCAN+rVV10 is typically 20 to 30% too narrow, by our tests.", "r²SCAN+rVV10 can choose the wrong magnetic order, or give one to a crystal that really has none."], "structure": {"cell": {"a": 4.289, "b": 18.856, "c": 13.31}, "sites": [["Ba", "4a", 0, 0.1169, 0], ["Ba", "4a", 0, 0.1318, 0.3677], ["Gd", "4a", 0, 0.2106, 0.6645], ["In", "4a", 0, 0.4483, 0.2447], ["Se", "4a", 0, 0.049, 0.6316], ["Se", "4a", 0, 0.291, 0.0228], ["Se", "4a", 0, 0.3136, 0.3144], ["Se", "4a", 0, 0.3576, 0.6813], ["Se", "4a", 0, 0.4949, 0.9164]], "relaxed_in": "r²SCAN+rVV10", "starting_structure": "a measured one from the Crystallography Open Database"}, "values": {"filled_shells": {"Ba 5p": {"electrons_per_atom": 6.0, "centre_eV": -12.15, "lower_mark_eV": -12.8, "upper_mark_eV": -11.1}, "Gd 5d": {"electrons_per_atom": 1.8, "centre_eV": null, "lower_mark_eV": null, "upper_mark_eV": -0.9}, "Gd 4f": {"electrons_per_atom": 7.1, "centre_eV": -4.37, "lower_mark_eV": -4.4, "upper_mark_eV": -4.4}, "In 5s": {"electrons_per_atom": 1.0, "centre_eV": -5.87, "lower_mark_eV": -12.4, "upper_mark_eV": -3.8}, "In 5p": {"electrons_per_atom": 1.6, "centre_eV": null, "lower_mark_eV": null, "upper_mark_eV": -1.6}, "Se 4p": {"electrons_per_atom": 4.9, "centre_eV": -1.55, "lower_mark_eV": -3.4, "upper_mark_eV": -0.5}}, "shares_within_0.3_eV_of_the_valence_band_top_percent": {"Se 4p": 90, "Ba 5d": 3, "Gd 5d": 2, "Gd 4f": 1, "In 5p": 1, "the rest": 2}, "shares_within_0.3_eV_of_the_conduction_band_bottom_percent": {"In 5s": 38, "Se 4p": 28, "In 5p": 9, "Ba 5d": 6, "Gd 5d": 2, "Gd 4f": 1, "the rest": 16}, "shares_of_the_highest_filled_state_percent": {"Se 4p": 93, "Gd 4f": 2, "Ba 5d": 1, "Gd 5d": 1, "In 5p": 1, "the rest": 2}, "shares_of_the_lowest_empty_state_percent": {"In 5s": 39, "Se 4p": 24, "In 5p": 8, "Ba 5d": 7, "Gd 5d": 2, "the rest": 20}}, "ground_state": {"method": "r²SCAN+rVV10", "program": "our DFT code", "energy_above_hull_meV_per_atom": 0, "magnetic_order": "antiferromagnetic"}, "notes_on_the_results": {"notes": ["Part of Gd 5d lies far down, among the s bands, which pull its lower mark down to −11.2 eV, and can pull its centre too, which comes out at −2.73 eV, so neither is given as a value.", "Part of In 5p lies far down, among the s bands, which pull its lower mark down to −12.5 eV, and can pull its centre too, which comes out at −5.10 eV, so neither is given as a value.", "The highest energy at which Ba 5p holds most of the states is −11.90 eV, with no empty range between that and the next filled states."]}, "run_times": {"this_property": ["Our DFT code, r²SCAN+rVV10 single point with density of states, 2 runs (36 atoms, 3×3×3 k-mesh, 210-point k-mesh for the density of states, spin-polarised): 13 to 15 min each on 16 vCPUs (AMD EPYC).", "Of these, the runs added for the analysis of the shells (methods run: r²SCAN+rVV10) used 3.9 vCPU-hours.", "Of these, the runs added for the analysis of the band edges (methods run: r²SCAN+rVV10) used 3.5 vCPU-hours.", "A calculation may also rest on runs that weren't added for it."]}}